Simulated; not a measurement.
{"formula": "K3CaCd2F9", "space_group": "P-3m1", "property": "relaxed structure and formation energy", "method": {"name": "r²SCAN", "program": "dft", "known_error": "On oxides and halides in our tests, it missed measured formation enthalpies by 0.07 eV per atom and volumes by 1% on average. Its competing phases and elements may have used any of our builds. Put on one zero, their energies agreed within 0.13 meV per atom in nine of ten, but about one magnetic run in fifty ended in another state."}, "notes": ["A learned potential took the relaxation's first steps, and DFT finished it. No distortion of lower symmetry was looked for, except any that an order of spins or orbitals brings, so the crystal may be unstable against one.", "The hull is built from a list of measured and predicted phases of these elements, in the same method. Most of those were relaxed by a learned potential and then loosely by DFT, which in a few left the potential's cell as it was.", "A label such as K1 counts that element's sites, in the structure's order.", "The formation energy is relative to bcc K, fcc Ca, hcp Cd and F₂ molecules.", "Our list of phases has no other structure of this formula, so none was compared.", "The gap of a halide in r²SCAN is typically 25 to 35% too narrow, by our tests."], "structure": {"cell": {"a": 6.211, "c": 7.634}, "sites": [["K", "1a", 0, 0, 0], ["K", "2d", "1/3", "2/3", 0.3127], ["Ca", "1b", 0, 0, 0.5], ["Cd", "2d", "1/3", "2/3", 0.8312], ["F", "3e", 0.5, 0, 0], ["F", "6i", 0.1648, 0.8352, 0.671]], "relaxed_in": "r²SCAN", "before_relaxation": {"source": "a calculated one from the Alexandria database", "space_group": "P-3m1", "cell": {"a": 6.318, "c": 7.756}, "sites": [["K", "1a", 0, 0, 0], ["K", "2d", "1/3", "2/3", 0.3135], ["Ca", "1b", 0, 0, 0.5], ["Cd", "2d", "1/3", "2/3", 0.8302], ["F", "3e", 0.5, 0, 0], ["F", "6i", 0.1646, 0.8354, 0.6698]]}}, "values": {"formation_energy_eV_per_atom": -3.017, "energy_above_hull_meV_per_atom": 27, "cohesive_energy_eV_per_atom": 4.0, "band_gap_eV": 4.9, "gap_is_direct": true, "least_direct_gap_eV": 4.9, "density_g_per_cm3": 3.6, "volume_Å3_per_atom": 17.0, "magnetic_order": "none", "dimensions_of_bonding": 3, "is_polar": false, "nearest_neighbours_Å": {"Cd–F": 2.19, "Ca–F": 2.2, "K–F": 2.99}, "neighbours": {"K1": "12 F (6 at 3.07 and 6 at 3.11 Å) [KF₁₂ cuboctahedron]", "K2": "12 F (3 at 2.99, 6 at 3.11 and 3 at 3.28 Å) [KF₁₂ cuboctahedron]", "Ca": "6 F at 2.20 Å [CaF₆ octahedron]", "Cd": "6 F (3 at 2.19 and 3 at 2.21 Å) [CdF₆ octahedron]", "F1": "2 Cd at 2.21 Å (180° apart) and 4 K (2 at 2.99 and 2 at 3.11 Å)", "F2": "1 Cd at 2.19 Å, 1 Ca at 2.20 Å and 4 K (1 at 3.07, 2 at 3.11 and 1 at 3.28 Å)"}, "shortest_distances_of_other_pairs_Å": {"K–Cd": 3.68, "K–Ca": 3.82}, "lowest_mixture_of_other_formulas": [{"formula": "K2CaCdF6", "space_group": "P2_1/c", "share_of_atoms": 0.667, "formation_energy_eV_per_atom": -3.212, "structure_is_from": "Alexandria"}, {"formula": "KCdF3", "space_group": "Pnma", "share_of_atoms": 0.333, "formation_energy_eV_per_atom": -2.707, "structure_is_from": "the Materials Project"}], "energy_above_that_mixture_meV_per_atom": 27}, "notes_on_the_results": {"notes": ["Through its 6 F, Ca shares corners with 6 Cd. Through its 6 F, Cd shares corners with 3 Ca and 3 Cd (Cd–F–Cd 180°). That count leaves out K.", "No moments survive from a start with parallel spins.", "The band gap is direct, at Γ. The valence bands are as high at L, to within 0.01 eV."]}, "run_times": {"relaxation_and_ground_state": ["The learned potential PET-MAD, first guess at the structure, which DFT may not use (15 atoms): 13 s on 4 vCPUs (AMD EPYC).", "r²SCAN single point, 2 runs (15 atoms): 17 s (36 k-points, spin-polarised) and 19 s (144 k-points) on 4 vCPUs (Intel Xeon).", "r²SCAN relaxation (15 atoms, 36 k-points, 5 steps): 13 s on 4 vCPUs (Intel Xeon).", "r²SCAN single point with band energies, 2 runs (15 atoms, 36 k-points): 11 s (bands at 13 k-points) and 24 s (bands at 38 k-points) on 4 vCPUs (Intel Xeon).", "Together these used 6.5 vCPU-minutes."]}}